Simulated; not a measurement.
{"formula": "RhPdCu", "space_group": "P4/nmm", "property": "electric field gradients and quadrupole couplings", "method": {"name": "r²SCAN", "program": "our DFT code", "known_error": "In our tests on 74 crystals, 83 quadrupole couplings of various elements lay typically 10% from the measured ones, and within 25% four times in five, though small ones can be far off."}, "notes": ["The gradients are for atoms at rest. Vzz is the tensor's principal value of largest size. A coupling is the size of eQVzz/h, for the isotope's tabulated quadrupole moment Q (Stone, IAEA, INDC(NDS)-0833, 2021).", "The gradient at Pd is what is left of large parts that cancel. In our repeats of gradients over 0.3 × 10²¹ V/m² that passed our other checks, our DFT code's and VASP's sizes differed by over a quarter at 3 of 36 sites of Pd and 12 of 55 of Pt."], "caution": "Some of these results are doubtful; see the notes after them.", "values": {"sites": {"Rh": {"Vzz_1e21_V_per_m2": -1.72, "asymmetry": 0.0}, "Pd": {"Vzz_1e21_V_per_m2": -1.26, "asymmetry": 0.0, "isotope": "105Pd", "quadrupole_coupling_size_MHz": 20.1, "highest_NQR_line_MHz": 6.03}, "Cu": {"Vzz_1e21_V_per_m2": -0.12, "asymmetry": 0.0, "Vzz_axis": "along c", "isotope": "63Cu", "quadrupole_coupling_size_MHz": 0.63, "highest_NQR_line_MHz": 0.315}}}, "structure": {"origin_choice": 2, "cell": {"a": 2.711, "c": 10.984}, "sites": [["Rh", "2c", 0.25, 0.25, 0.0819], ["Pd", "2c", 0.25, 0.25, 0.4071], ["Cu", "2c", 0.25, 0.25, 0.7552]], "relaxed_in": "r²SCAN", "starting_structure": "a calculated one from the Alexandria database"}, "ground_state": {"method": "r²SCAN", "program": "our DFT code", "energy_above_hull_meV_per_atom": 77, "magnetic_order": "none"}, "notes_on_the_results": {"notes": ["By Löwdin's projections, Cu's d orbitals hold 9.72 electrons, and dxy + dx²−y² − (dxz + dyz)/2 − dz² is +0.03, with z along the axis of Vzz. These counts move charge from anions to cations, so they compare only between sites with like neighbours, and to about 0.03 electron. A positive imbalance makes Vzz more positive, but uneven p orbitals, which aren't counted, often outweigh it.", "At Rh and Pd, a coarser mesh of k-points may change the gradient by up to a quarter, or by 0.04 × 10²¹ V/m² where it is small."]}, "run_times": {"this_property": ["Our DFT code, r²SCAN single point with electric field gradients (6 atoms, 4,840 k-points): 12 s on 16 vCPUs (Intel Xeon).", "Our DFT code, r²SCAN single point with electric field gradients (6 atoms, 2,312 k-points): 18 s on 4 vCPUs (AMD EPYC).", "Our DFT code, r²SCAN single point (6 atoms, 1,014 k-points): 22 s on 4 vCPUs (Intel Xeon).", "Together these used 5.9 vCPU-minutes."]}}